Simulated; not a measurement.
{"formula": "Ni2RhCu5", "space_group": "Pbam", "property": "electric field gradients and quadrupole couplings", "method": {"name": "r²SCAN", "program": "our DFT code", "known_error": "In our tests on 74 crystals, 83 quadrupole couplings of various elements lay typically 10% from the measured ones, and within 25% four times in five, though small ones can be far off."}, "notes": ["The gradients are for atoms at rest. Vzz is the tensor's principal value of largest size. A coupling is the size of eQVzz/h, for the isotope's tabulated quadrupole moment Q (Stone, IAEA, INDC(NDS)-0833, 2021). A site's number counts its element's sites in the structure's order.", "The gradient at Ni is less sure than the known error says. In our repeats of gradients over 0.3 × 10²¹ V/m² that passed our other checks, our DFT code's and VASP's sizes differed by over a quarter at 17 of 48 sites of Ni and 12 of 44 of Ir, against 4% of all others."], "caution": "Some of these results are doubtful; see the notes after them.", "values": {"sites": {"Ni": {"Vzz_1e21_V_per_m2": -1.81, "asymmetry": 0.07, "isotope": "61Ni", "quadrupole_coupling_size_MHz": 7.11, "highest_NQR_line_MHz": 3.56}, "Rh": {"Vzz_1e21_V_per_m2": -4.34, "asymmetry": 0.26}, "Cu1": {"Vzz_1e21_V_per_m2": -0.89, "asymmetry": 0.44, "Vzz_axis": "at 75° to its shortest bond (to Cu)", "isotope": "63Cu", "quadrupole_coupling_size_MHz": 4.74, "highest_NQR_line_MHz": 2.44}, "Cu2": {"Vzz_1e21_V_per_m2": -0.71, "asymmetry": 0.92, "Vzz_axis": "at 46° to its shortest bond (to Cu)", "isotope": "63Cu", "quadrupole_coupling_size_MHz": 3.78, "highest_NQR_line_MHz": 2.14}, "Cu3": {"Vzz_1e21_V_per_m2": -0.3, "asymmetry": 0.88, "Vzz_axis": "along its bonds to Cu and Rh", "isotope": "63Cu", "quadrupole_coupling_size_MHz": 1.57, "highest_NQR_line_MHz": 0.882}}}, "structure": {"cell": {"a": 5.084, "b": 10.14, "c": 3.57}, "sites": [["Ni", "4g", 0.2482, 0.1252, 0], ["Rh", "2b", 0, 0, 0.5], ["Cu", "2d", 0, 0.5, 0.5], ["Cu", "4g", 0.2424, 0.3714, 0], ["Cu", "4h", 0.002, 0.7485, 0.5]], "relaxed_in": "r²SCAN", "starting_structure": "a calculated one from the Alexandria database"}, "ground_state": {"method": "r²SCAN", "program": "our DFT code", "energy_above_hull_meV_per_atom": 54, "magnetic_order": "none"}, "notes_on_the_results": {"notes": ["By Löwdin's projections, Cu1's d orbitals hold 9.75 electrons, and dxy + dx²−y² − (dxz + dyz)/2 − dz² is +0.04, with z along the axis of Vzz; Cu2's d orbitals hold 9.75 electrons, and dxy + dx²−y² − (dxz + dyz)/2 − dz² is +0.01, with z along the axis of Vzz; Cu3's d orbitals hold 9.77 electrons, and dxy + dx²−y² − (dxz + dyz)/2 − dz² is +0.01, with z along the axis of Vzz. These counts move charge from anions to cations, so they compare only between sites with like neighbours, and to about 0.03 electron. A positive imbalance makes Vzz more positive, but uneven p orbitals, which aren't counted, often outweigh it.", "At Ni and Rh, a coarser mesh of k-points may change the gradient by up to a quarter, or by 0.04 × 10²¹ V/m² where it is small.", "Where the asymmetry is near 1, Vzz's sign and axis say little."]}, "run_times": {"this_property": ["Our DFT code, r²SCAN single point with electric field gradients, 2 runs (16 atoms): 46 s (1,000 k-points) and 48 s (512 k-points) on 16 vCPUs (Intel Xeon).", "Our DFT code, r²SCAN single point (16 atoms, 512 k-points): 40 s on 16 vCPUs (Intel Xeon).", "Together these used 36 vCPU-minutes."]}}